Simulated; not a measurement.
{"formula": "Ta4Cu2N", "space_group": "Fd-3m", "property": "optical response and colour of a metal", "method": {"name": "r²SCAN", "program": "dft", "known_error": "In our tests on 21 metals, its reflectance near 633 nm missed the measured one by 4 percentage points in the median, but by 19 to 28 in copper, TiN and AuAl₂, and in an earlier test by 38 in VN."}, "notes": ["The spectrum is that of independent particles, without local fields or spin–orbit coupling. The free electrons' damping isn't calculated, but taken as 0.1 eV. The transitions between bands are smeared by 0.1 eV, and their lifetimes, which would smooth peaks and dips, are left out.", "A reflectance is a flat surface's at normal incidence, and the colour is that of its mirror reflection in daylight. They and ε are means over polarisations. The film is free-standing and has that mean ε, and the sunlight is AM1.5G. The sphere is far smaller than the wavelength, and a value for a range is a mean over photon energy.", "r²SCAN puts the filled d bands of Cu too high, so any transitions from them begin too low, in a true metal by some tenths of an eV.", "The lowest plasmon is taken as the first energy at which ε₁ rises through zero with an ε₂ under 2, or under 5 if that zero is sharp. The strongest peak of energy loss can lie far higher. Over 8 eV ε₁ often grazes zero, so the plasmon can be many eV wide, and another zero could have counted. Its energy hasn't been tested against measurement."], "values": {"unscreened_plasma_energy_of_free_electrons_eV": 2.59, "lowest_plasmon_eV": 20.6, "interband_onset_eV": null, "reflectance_percent": {"450 nm": 47, "550 nm": 51, "633 nm": 59, "650 nm": 59}, "permittivity_at_633_nm": {"ε1": 0.16, "ε2": 28}, "interband_ε2": {"0.5 eV": 42, "0.75 eV": 40, "1 eV": 37, "1.25 eV": 35, "1.5 eV": 31, "2 eV": 27, "3 eV": 16, "5 eV": 9.7}, "colour_CIELAB": {"L*": 78, "a*": 4, "b*": 6, "C*": 7}, "sunlight_absorbed_by_an_opaque_piece_percent": 44, "daylight_through_a_10_nm_film_percent": 22, "absorption_of_a_small_sphere_in_water_um2_per_um3": {"400 to 700 nm": 13, "700 to 1350 nm": 3.8}, "mean_interband_ε2_from_800_to_2500_nm": 37}, "structure": {"origin_choice": 2, "cell": {"a": 11.612}, "sites": [["Ta", "16c", 0, 0, 0], ["Ta", "48f", 0.4376, 0.125, 0.125], ["Cu", "32e", 0.2093, 0.2093, 0.2093], ["N", "16d", 0.5, 0.5, 0.5]], "relaxed_in": "r²SCAN", "starting_structure": "a guess, made by putting other elements into another crystal's structure, and relaxing or resizing it with learned potentials"}, "ground_state": {"method": "r²SCAN", "program": "dft", "energy_above_hull_meV_per_atom": 0, "magnetic_order": "none"}, "notes_on_the_results": {"notes": ["The mean ε₁ first rises through zero at 0.41 eV, but with an ε₂ of 55 that is too damped to count as a plasmon. The lowest zero that is sharp, or has little loss, is the plasmon at 20.60 eV.", "The mean ε₂ of the transitions between bands is already over 1 at 0.3 eV, the lowest energy that is looked at, so no onset is given. A clear window, in which it stays under 1 just above the plasmon, is looked for only where the plasmon lies under 5 eV.", "The absorption of a small sphere of it in water has no strong, clear peak between 0.5 and 5 eV, but rises to 51 μm² per μm³ by 5 eV. The sphere's plasmon needs ε₁ near −3.5 and a small ε₂."]}, "run_times": {"this_property": ["r²SCAN single point with independent-particle optics (28 atoms, 6×6×6 k-mesh, 393 bands, k·p interpolation between the k-points): 7.3 min on 4 vCPUs (Intel Xeon)."]}}